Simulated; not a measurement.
{"formula": "Ba2Ag2CoO2Se2", "space_group": "I4/mmm", "property": "dielectric response", "method": {"name": "r²SCAN finite displacements for the vibrations and the Born charges, by forces and Berry phases, and PBEsol+U (U = 3.32 eV on Co) perturbation theory for the electronic permittivity, at 0 K, in its magnetic order and averaged over that order's domains", "program": "dft", "known_error": "In our tests on magnetic insulators, nearly all with a U, PBEsol's electronic permittivity on its own structures was typically 17% above the measured one (17 crystals, whose mean errors ran from 5 to 40%), and in CrN, where it stood in as it does here, both permittivities were about 35% above those of one measured film."}, "notes": ["The indices and the reflectance, at normal incidence, hold well below the gap and above the vibrations, and the polarisability is by Clausius and Mossotti's relation. A single permittivity is a mean over directions, and the single index and the reflectance follow from the mean electronic permittivity. The principal indices are listed lowest first, and the birefringence is their spread.", "Tensors have x along a and y in the plane of a and b, and a Born tensor is that of the atom at its site's listed position, with a row for each direction of the field.", "The listed frequencies are harmonic, at Γ and transverse, with each degenerate set given once. Stability away from Γ wasn't calculated.", "The remaining notes are on the crystal's structure and ground state.", "r²SCAN can choose the wrong magnetic order, or give one to a crystal that really has none."], "caution": "Some of these results are doubtful; see the notes after them.", "structure": {"cell": {"a": 4.202, "c": 20.323}, "sites": [["Ag", "4d", 0, 0.5, 0.25], ["Ba", "4e", 0, 0, 0.4134], ["Co", "2a", 0, 0, 0], ["O", "4c", 0, 0.5, 0], ["Se", "4e", 0, 0, 0.1616]], "relaxed_in": "r²SCAN", "starting_structure": "a measured one from the Crystallography Open Database"}, "values": {"static_permittivity": 19.8, "electronic_permittivity": 7.86, "ionic_permittivity": 11.9, "refractive_index": 2.8, "principal_refractive_indices": [2.79, 2.79, 2.832], "birefringence": 0.042, "reflectance_below_the_gap": 0.225, "electronic_polarisability_Å3_per_formula_unit": 29.8, "static_permittivity_tensor": [[19.6, 0, 0], [0, 19.6, 0], [0, 0, 20.1]], "electronic_permittivity_tensor": [[7.78, 0, 0], [0, 7.78, 0], [0, 0, 8.02]], "born_charges_e": [{"site": "Ag", "mean": 1.06, "tensor": [[1.17, 0, 0], [0, 1.17, 0], [0, 0, 0.83]]}, {"site": "Ba", "mean": 2.9, "tensor": [[2.66, 0, 0], [0, 2.66, 0], [0, 0, 3.39]]}, {"site": "Co", "mean": 2.57, "tensor": [[2.88, 0, 0], [0, 2.88, 0], [0, 0, 1.96]]}, {"site": "O", "mean": -2.87, "tensor": [[-2.47, 0, 0], [0, -3.34, 0], [0, 0, -2.79]]}, {"site": "Se", "mean": -2.38, "tensor": [[-2.36, 0, 0], [0, -2.36, 0], [0, 0, -2.4]]}], "infrared_active_frequencies_cm-1": [49, 71, 114, 131, 133, 148, 233, 345, 372], "permittivity_that_each_adds": [0.87, 1.58, 2.39, 1.66, 0.05, 0.35, 4.26, 0.73, 0.0], "other_optical_frequencies_cm-1": [67, 70, 95, 134, 146, 169, 237], "highest_polar_longitudinal_frequency_cm-1": 394}, "ground_state": {"method": "r²SCAN", "program": "dft", "energy_above_hull_meV_per_atom": 62, "magnetic_order": "antiferromagnetic"}, "notes_on_the_results": {"notes": ["Perturbation theory here doesn't take r²SCAN with spin, so the electronic permittivity is PBEsol+U's, on the same structure. HSE06 gave no electronic permittivity. The response to a field didn't converge with the k-points of our usual mesh, and no finer one was run. So PBEsol stood in for HSE06, with a U of 3.32 eV on Co. In our tests PBEsol+U's value was 8 to 34% above HSE06's in seven magnets, and 81% in one with a narrow gap, so it doesn't compare well with another crystal's in HSE06.", "Of the 11.9 that the ions add to the mean permittivity, 4.26 comes from the vibration at 233 cm⁻¹ (kinetic energy 85% O and 13% Co), 2.39 from that at 114 cm⁻¹ (74% Se and 13% Co) and 1.66 from that at 131 cm⁻¹ (47% Se, 28% Ag and 12% Co). The lowest vibration that adds 0.1 or more is at 49 cm⁻¹ (67% Ag and 22% Ba), and adds 0.87. The polar vibrations' mean frequency, weighted by what each adds and taken over inverse squares, is 106 cm⁻¹.", "The lowest optical vibration's kinetic energy is 67% Ag and 22% Ba, and the highest one's 100% O.", "With so narrow a gap the electronic permittivity can be far off.", "Whether it has a gap depends on its magnetic state, since it is a metal in at least one other that was tried.", "The structure's symmetry forbids piezoelectricity.", "For comparison, the crystal was relaxed again and calculated wholly in PBEsol, with a U of 3.32 eV on Co. Its volume there is 4.3% smaller. That gives a mean electronic permittivity of 7.88 and a static one of 21.3, with the lowest vibration at 55 cm⁻¹. That relaxation, and any run in PBEsol with phonons or Berry phases, count in this record's times, but not in its values.", "The remaining notes are on the crystal's structure and ground state.", "Without a U, the gap in r²SCAN of a compound with moments on an open d shell can be several times too narrow."]}, "run_times": {"this_property": ["r²SCAN finite-difference Γ-point phonons with their ground state (18 atoms, 64 k-points, spin-polarised): 40 min on 16 vCPUs (AMD EPYC).", "r²SCAN single point with Berry-phase polarisation, 11 runs (18 atoms, 7×7×7 k-mesh, spin-polarised): 4.0 to 24 min each on 16 vCPUs (AMD EPYC), summing to 97 min.", "r²SCAN single point with Berry-phase polarisation, 2 runs (18 atoms, 7×7×7 k-mesh, spin-polarised): 2.2 to 2.6 h each on 32 vCPUs (Intel Xeon).", "r²SCAN single point with Berry-phase polarisation, with its SCF unconverged (18 atoms, 7×7×7 k-mesh, spin-polarised): 31 min on 16 vCPUs (AMD EPYC).", "HSE06 single point (18 atoms, 24 k-points, spin-polarised): 49 s on 16 vCPUs (AMD EPYC).", "HSE06 DFPT permittivity and Born charges with their ground state (18 atoms, 24 k-points, spin-polarised): 35 min on 32 vCPUs (AMD EPYC).", "PBEsol+U single point, 6 runs (18 atoms, spin-polarised): from 13 s (20 k-points, light settings) to 54 s (32 k-points) on 4 vCPUs, summing to 2.9 min.", "PBEsol+U single point, 3 runs (18 atoms, spin-polarised): from 21 s to 26 s (both of those: 160 k-points) on 16 vCPUs (AMD EPYC), summing to 71 s.", "PBEsol+U search for the lowest filling of the orbitals, 3 runs (18 atoms, 15 k-points, spin-polarised, light settings): 6 s to 5.3 min each on 4 vCPUs (AMD EPYC), summing to 5.6 min.", "PBEsol+U single point with band energies, 4 runs (18 atoms, spin-polarised): from 19 s (128 k-points, bands at 4 k-points) to 37 s (160 k-points, bands at 83 k-points) on 16 vCPUs (AMD EPYC), summing to 1.9 min.", "PBEsol+U DFPT permittivity and Born charges with their ground state (18 atoms, 128 k-points, 768-point k-mesh for the field's response in a reduced basis, spin-polarised): 17 min on 32 vCPUs (Intel Xeon).", "PBEsol+U relaxation (18 atoms, 75 k-points, spin-polarised, 6 steps): 25 s on 16 vCPUs (AMD EPYC).", "PBEsol+U DFPT Γ-point phonons, permittivity and Born charges with their ground state (18 atoms, 72 k-points, spin-polarised): 43 min on 32 vCPUs (AMD EPYC).", "Together these used 251 vCPU-hours."]}}